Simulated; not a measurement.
{"film": "amorphous Ga–Zn oxide (Ga:Zn = 1:2)", "defect": "one added H", "method": "Plane-wave PAW DFT in VASP 6.6.1, with the potentials In_d, Ga_d_GW, Zn, O and H, at 450 eV, in a periodic amorphous cell of about 72 metal atoms, made self-consistent at the one k-point (¼, ¼, ¼). Each run begins with a rough one in PBEsol, which in a charged cell gives a BRMIX warning, as it starts from neutral atoms. Every run is a single point at a structure that r²SCAN relaxed in our DFT code, in a cell that a learned potential had quenched. A defect's structure is a minimum from a search about one site. It needn't be the lowest there, nor its charge the stable one. The cell has one defect for about 100 O, and a uniform background cancels any charge. Its O are matched to the perfect film's by the least movement, which also names any vacant site, and a distance from the defect is from the nearest of that site and its H. r²SCAN and LAK are meta-GGAs, and HSE06 is a screened hybrid. A shift is a core electron's binding energy, as XPS sees it, less its element's mean in the perfect cell. An initial-state shift has no hole, and is that of the depth of r²SCAN's 1s level, for the metals too. A shift with the hole comes from the cost in total energy of taking an electron from one atom's O 1s, In 3d, Ga 2p or Zn 2p shell and out of the cell, while the valence electrons relax, without spin, and the atoms and the other core electrons are held. That cost less the 1s level's depth is set against its mean over eight O, or two atoms of that metal, drawn at random from the perfect cell, and the difference is added to the initial-state shift. A defect's cell is aligned with the perfect one on the levels of the half of the atoms that lie furthest from the defect. The atoms described are any hydroxyl's O, the nearest metal to any H on metal and, where electrons are trapped, the nearby metal or pair of metals whose spheres gain most s electrons in r²SCAN. Beside an H, those must also match the metals that hold the electrons in our DFT code. If that leaves no O or no metal, the most changed one is added, which is that within 4 Å whose 1s level the defect moves most, up or down. In, Ga and Zn count as bonded to O within 2.65, 2.35 and 2.5 Å, and to H within 2.45, 2.2 and 2.25, and H to O within 1.3.", "film's_making": "The film is modelled by 7 cubic, periodic and stoichiometric cells of 156 atoms, with no surface and no hydrogen of their own. A learned potential cooled each from a melt, at 30 K/ps from 1,900 to 700 K, at no pressure. Most compositions were cooled more slowly, but those like this one then tend to crystallise. 1 more of this film's cells was dropped for beginning to crystallise. r²SCAN relaxed the cells to zero pressure, though a cube keeps a shear stress of about 1 GPa, and aged them: it put a vacancy (neutral, and +2) or a proton at each O, or a hydride beside each metal atom, relaxed, undid that and relaxed again, and kept any form that was over 0.04 eV lower with no O–O or metal–metal bond. A wider search can still find lower ones. A sputtered or ALD film isn't made so, and its structure may differ.", "known_errors": "An initial-state shift can have the wrong sign beside a defect: in our first 450 or so defects, r²SCAN's hole added 0.4 to 1.0 eV at a hydroxyl, and took 0.3 to 1.0 eV from a metal with trapped electrons, 0.2 ± 0.1 from a hydride's metal and 0.1 ± 0.2 from an O beside a vacancy. Beside a charged defect that was alone, with no free carriers, the shifts would be roughly 0.2 eV higher for each positive charge and lower for each negative one, which can be 100% of them, and that isn't added. The few drawn atoms leave the zero of the shifts with a hole unsure by about 0.04 eV, or 8% of a shift of 0.5 eV. In five defects' cells, a cutoff of 600 eV or four k-points moved r²SCAN's shifts by at most 0.01 eV, or 2% of their mean size. Between gases, such shifts were within about 5% of those of PySCF with all electrons, though each metal had only two or three gases. No larger cell was tried, and no second code has repeated a film.", "lab_check": "Against hydroxyls' measured O 1s shifts in eight crystalline hydroxides and oxyhydroxides, r²SCAN's were 14% (0.16 eV) off on average, mostly too small, which passes our bar of 25%. LAK's and HSE06's were 12% off. In amorphous InGaZnO₄, ZnGa₂O₄ and ZnAl₂O₄, seven separations of O 1s from a metal's line, less the same in that metal's own oxide, were 92% (0.23 eV) off in r²SCAN, which misses that bar, though the sources themselves scatter by 0.1 to 0.3 eV. The shifts of metal–metal bonds in GaSe and InSe had the right sign and were 33% too small, but are too few for a test. No shift at a vacancy or a hydride was checked.", "series": "XPS shifts: added H atoms in amorphous Ga–Zn oxide (Ga:Zn = 1:2)", "cell": {"name": "cell 4, site 120", "atoms_with_no_defect": "Ga24 Zn48 O84", "side_Å": 12.56, "film's_density_g/cm³": 5.14}, "charge": "−1", "hydrogen_is": "a hydroxyl", "atoms_within_4_Å_of_the_defect_or_described_below,_by_their_numbers_in_this_cell,_xyz_in_Å": "H 156: 0.00 0.00 0.00; O 149: -0.53 0.84 0.26; O 137: 0.73 -1.14 -0.53; Zn 59: 1.03 1.95 0.35; Zn 64: -2.35 -0.34 0.56; Zn 69: -0.39 -1.01 -2.20; Zn 26: -0.40 -2.56 0.21; Zn 28: -1.61 1.71 -1.23; Ga 17: 2.50 -0.79 -0.46; O 103: -1.87 -1.84 -0.95; O 76: 2.74 0.91 0.35; O 120: -0.02 -2.15 2.11; O 111: -1.21 0.65 -2.79; O 78: -1.99 -0.17 2.59; Zn 44: 0.13 -0.64 3.31; O 122: -3.25 1.14 -0.31; O 131: 1.71 0.49 3.13; O 96: 3.13 -1.79 0.98; O 110: 0.92 -2.10 -3.00; O 72: 1.05 3.19 1.82; Zn 45: 3.20 -0.08 2.11; O 135: -1.43 3.56 -0.81; O 121: 1.91 3.35 -0.93; Ga 14: 2.47 -5.16 1.14; Zn 29: 1.77 -3.02 1.97", "about_this_form": ["A wider search in r²SCAN has since found a lower form at this site and charge.", "Its H is bonded as at charge +1, and metals nearby trap the two further electrons. Except in Ga-rich films with no In, such forms nearly always lie over their site's form at +1 in HSE06, even with the Fermi level at the conduction edge.", "The film doesn't go back once this defect is undone, so its changes include a lasting rearrangement."], "atoms": [{"line": "O 1s of atom 149", "is": "a hydroxyl's O", "neighbours_(and_how_many_O_each_metal_has)": "Zn at 1.91 Å (4 O), Zn at 2.03 Å (4 O), Zn at 2.19 Å (5 O); H at 1.027 Å", "from_the_defect_Å": 1.03, "in_the_perfect_film": "Zn at 1.87 Å (4 O), Zn at 1.96 Å (4 O), Zn at 2.03 Å (4 O), Zn at 2.06 Å (4 O)", "moved_from_there_Å": 0.65, "initial-state_shift_in_r²SCAN_eV": 0.11, "of_which_the_change_from_the_perfect_film_eV": 0.22, "shift_with_the_hole_eV": {"r²SCAN": 0.49, "LAK": 0.58, "HSE06": 0.51}}, {"line": "Ga 2p of atom 14", "is": "a metal with a share of the trapped electrons", "neighbours": "O at 1.88, 1.95 and 1.97 Å; nearest metal Zn at 2.40 Å", "from_the_defect_Å": 5.83, "in_the_perfect_film": "O at 1.86, 1.87, 1.87 and 1.92 Å; nearest metal Zn at 2.83 Å", "moved_from_there_Å": 0.38, "s_electrons_gained_in_r²SCAN": 0.15, "initial-state_shift_in_r²SCAN_eV": -0.15, "of_which_the_change_from_the_perfect_film_eV": -0.64, "shift_with_the_hole_eV": {"r²SCAN": -0.51, "LAK": -0.54, "HSE06": -0.56}}, {"line": "Zn 2p of atom 29", "is": "a metal with a share of the trapped electrons", "neighbours": "O at 1.94, 2.00 and 2.09 Å; nearest metal Ga at 2.40 Å", "from_the_defect_Å": 4.02, "in_the_perfect_film": "O at 1.99, 2.00, 2.00, 2.12 and 2.23 Å; nearest metal Ga at 2.83 Å", "moved_from_there_Å": 0.11, "s_electrons_gained_in_r²SCAN": 0.11, "initial-state_shift_in_r²SCAN_eV": 0.18, "of_which_the_change_from_the_perfect_film_eV": 0.42, "shift_with_the_hole_eV": {"r²SCAN": -0.44, "LAK": -0.49, "HSE06": -0.53}}], "other_atoms_within_4_Å": {"columns": "the atom (and its neighbours), its distance from the defect in Å, its initial-state shift in r²SCAN, and the change in that from the perfect film, in eV", "rows": ["O 137 (GaZn2, was GaZn3) 1.45 -0.36 -0.40", "Zn 59 (4 O) 2.23 0.07 0.05", "Zn 64 (5 O, was 4 O) 2.44 -0.27 -0.12", "Zn 69 (4 O) 2.46 -0.15 -0.13", "Zn 26 (4 O) 2.60 -0.01 -0.20", "Zn 28 (4 O) 2.65 -0.35 -0.18", "Ga 17 (4 O) 2.67 -0.07 -0.28", "O 103 (GaZn3, was GaZn2) 2.79 0.12 -0.08", "O 76 (GaZn3) 2.91 0.29 -0.04", "O 120 (Zn4) 3.01 -0.54 -0.37", "O 111 (Zn4) 3.11 0.19 0.16", "O 78 (GaZn3) 3.27 0.15 -0.29", "Zn 44 (4 O) 3.38 -0.53 -0.31", "O 122 (GaZn2, was GaZn3) 3.46 -0.70 -0.17", "O 131 (GaZn2, was GaZn3) 3.60 -0.52 -0.70", "O 96 (GaZn3) 3.74 -0.01 -0.32", "O 110 (GaZn2, was Ga2Zn) 3.77 -0.95 -1.20", "O 72 (GaZn3) 3.82 -0.23 -0.23", "Zn 45 (4 O) 3.84 -0.33 -0.42", "O 135 (GaZn2) 3.92 -0.13 -0.04", "O 121 (GaZn3, was GaZn2) 3.96 0.47 0.82"]}, "initial-state_shifts_in_r²SCAN_of_the_cell's_83_O_other_than_a_hydroxyl's": {"mean_change_from_the_perfect_film_of_the_13_within_4_Å_eV": -0.22, "greatest_eV": {"here": 0.79, "at_the_same_sites_in_the_perfect_film": 0.81}, "number_over_+0.8_eV": {"here": 0, "at_the_same_sites_in_the_perfect_film": 1}}, "rough_addition_to_the_shifts_beside_the_defect_if_it_were_alone,_with_no_background_or_free_carriers,_as_a_point_charge_in_the_film's_calculated_static_permittivity_eV": -0.26, "mean_seconds_for_one_hole_on_16_vCPUs,_with_the_last_two_starting_from_r²SCAN's_orbitals": {"the start in PBEsol": 214, "r²SCAN": 255, "LAK": 269, "HSE06": 2069}, "run_times": ["r²SCAN ground state, with core levels and field gradients, in VASP, 2 runs (156 to 157 atoms): 457 to 521 s each on 16 vCPUs (AMD EPYC, Intel Xeon).", "single points with a core hole in r²SCAN, then LAK, then HSE06, in VASP, 3 runs (157 atoms): 2,136 to 3,253 s each on 16 vCPUs (AMD EPYC, Intel Xeon).", "LAK ground state, with core levels and field gradients, in VASP (157 atoms): 922 s on 16 vCPUs (AMD EPYC).", "HSE06 ground state, with core levels and field gradients, in VASP (157 atoms): 3,115 s on 16 vCPUs (AMD EPYC)."]}